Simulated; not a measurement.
{"material": "amorphous Y₀.₈Sc₀.₂O₁.₀₉N₀.₂₇ on GaN", "family": "amorphous insulators on GaN and silicon carbide", "design": {"channel": "GaN", "host": "Y", "guest": "Sc", "share": 0.2, "nitrogen": 0.2}, "what": "band alignment of amorphous Y₀.₈Sc₀.₂O₁.₀₉N₀.₂₇ on GaN(0001)", "method": "The line-up is the mean of 10 stacks in r²SCAN, and the insulator's edges are the median of 6 vibrating cells in dielectric-dependent PBE0. All were quenched with the learned potential PET-MAD. The channel's edges are HSE06's, with spin–orbit coupling. The code is our DFT code, but for the channel's lattice and spin–orbit shift and the permittivity, which are VASP's. The interfaces are abrupt, with no interlayer. A stack has a gap if r²SCAN gives it over 0.3 eV at its one k-point. The others are averaged in, and the barriers are unsound if they are the majority. The optical permittivity is from r²SCAN in VASP.", "check_against_measurements": {"summary": "Barriers for holes were compared with 18 photoemission values from three groups, mostly of simple oxides on GaN. A change of insulator within one group's values was 0.63 eV off, against 1.03 eV for predicting no change, but among the metal oxides alone it was hardly better than predicting no change. Barriers for electrons failed the same check (1.6 eV off, no better than no change), and oxynitrides, the interface's own dipole and the other properties are unchecked.", "properties": {"barrier for holes": {"bar": "missed, with an error in a change of 0.63 eV, where 0.5 was allowed and predicting no change gives 1.03", "least_change_taken_as_resolved": "0.65 eV"}}, "failed": {"barrier for electrons": "an error in a change of 1.63 eV, against a bar of 0.50 and 1.60 for predicting no change"}}, "known_limit": "Against 12 measured cases on GaN and SiC, ten of this method's conduction edges were within about 0.8 eV, as often high as low. MgO's was about 3 eV too low, and that of an oxide of Al and Ti 1.5 eV too high. So a change in the barrier for electrons between insulators was no better than predicting none.", "caveats": ["By our own rule, a cell is partly crystallised if its cations' strongest Bragg peak is over half a perfect crystal's. Glassy ones have 0.15 to 0.4 of it, and some lie between.", "The hybrid's gaps of these glasses can miss those of real films by about 2 eV either way. Silica's is 9.9 eV against a measured 8.9 (Afanas'ev and Stesmans, 2000), and MgO's barriers on GaN are 2.3 eV for holes and 0.1 for electrons, against a measured 1.2 and 2.8 (Supardan and colleagues, 2019)."], "percent_of_stacks_with_a_gap": 100.0, "channel_gap_ev": 3.154, "values": {"electron_barrier_ev": 1.543, "hole_barrier_ev": -0.695, "insulator_gap_ev": 4.002, "density_g_cm3": 4.722, "optical_permittivity": 4.418}, "standard_errors_of_sampling": {"electron_barrier_ev": 0.153, "hole_barrier_ev": 0.103, "insulator_gap_ev": 0.125, "density_g_cm3": 0.049, "optical_permittivity": 0.039}, "partly_crystallised_but_counted_with_the_rest": {"stacks": "0 of 10", "cells_of_the_glass": "2 of 6"}, "definitions": "The barrier for holes is the channel's valence edge less the insulator's, and that for electrons is the insulator's conduction edge less the channel's. By our own rule, the glass's valence edge passes over one filled level for every 20 anions, which in oxides usually puts it 0.2 to 0.7 eV under the highest, and with nitrogen can put it further. Its conduction edge passes over up to as many empty levels that are spread over fewer than ten atoms.", "run_times": ["r²SCAN and HSE06 on the channel's crystal in our DFT code (4 atoms): 11 s on 16 vCPUs (Intel Xeon).", "melt, quench and vibrations of the glass with PET-MAD, 6 runs (104 atoms): 1,548 to 1,673 s each on 4 vCPUs (AMD EPYC).", "r²SCAN relaxation of the glass in our DFT code, 6 runs (104 atoms): 219 to 1,127 s each on 16 vCPUs (Intel Xeon).", "levels of the glass in our DFT code, once with HSE06 and twice with dielectric-dependent PBE0, 6 runs (104 atoms): 398 to 725 s each on 16 vCPUs (Intel Xeon).", "melt and quench of the insulator on the channel with PET-MAD, 10 runs (283 atoms): 1,204 to 2,532 s each on 16 vCPUs (AMD EPYC).", "r²SCAN relaxation of the stack in our DFT code, 10 runs (373 atoms): 457 to 1,214 s each on 16 vCPUs (Intel Xeon)."]}